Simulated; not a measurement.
{"formula": "LaHfZn17", "space_group": "R3m", "property": "plasma frequency and Fermi velocity", "method": {"name": "r²SCAN", "program": "The DFT code and BoltzTraP2 26.3.1", "known_error": "In our tests on 28 metals, its plasma frequencies missed the measured ones by 13% in the median and were mostly too high, most of all in the magnets Fe and FeSn, at 1.7 and 2.6 times the measured."}, "notes": ["BoltzTraP2 interpolated the bands from 1572 irreducible k-points. The sums over the Fermi surface are at 300 K, without spin–orbit coupling. The plasma frequency is Drude's, unscreened. All electrons are taken to have one mean free path λ, which isn't calculated. Correlations that make electrons heavier are left out."], "structure": {"cell": {"a": 8.852, "c": 12.933}, "sites": [["La", "3a", 0, 0, 0.0004], ["Hf", "3a", 0, 0, 0.3325], ["Zn", "3a", 0, 0, 0.5584], ["Zn", "3a", 0, 0, 0.7572], ["Zn", "9b", 0.1681, 0.8319, 0.1483], ["Zn", "9b", 0.1702, 0.8298, 0.4991], ["Zn", "9b", 0.1768, 0.8232, 0.8456], ["Zn", "18c", 0.0399, 0.3684, 0.3308]], "relaxed_in": "r²SCAN", "starting_structure": "a calculated one from the Alexandria database"}, "values": {"plasma_frequency_eV": 3.89, "rms_fermi_velocity_1e5_m_per_s": 7.03, "resistivity_times_mean_free_path_1e-16_ohm_m2": 23.8, "lowest_plasma_frequency_eV": 3.8, "highest_plasma_frequency_eV": 4.05, "resistivity_times_mean_free_path_along_best_axis_1e-16_ohm_m2": 23.1, "resistivity_times_mean_free_path_along_worst_axis_1e-16_ohm_m2": 24.2}, "ground_state": {"method": "r²SCAN", "program": "dft", "energy_above_hull_meV_per_atom": 40, "magnetic_order": "none"}, "notes_on_the_results": {"notes": ["The plasma frequency is 3.80 eV in the ab plane and 4.05 along c, with a root mean square of 3.89. On their own k-mesh, these sums have 0.18 states per eV and atom at the Fermi level.", "The resistivity times λ is 24.2 × 10⁻¹⁶ Ω m² in the ab plane and 23.1 along c, with a harmonic mean of 23.8."]}, "run_times": {"this_property": ["r²SCAN single point with band energies, 9 runs (19 atoms, 175 k-points): from 12 s (bands at 44 k-points) to 5.8 min (bands at 1,572 k-points) on 16 vCPUs, summing to 19 min.", "BoltzTraP2, band interpolation and Boltzmann transport, 5 runs (19 atoms): from 4 s (5 bands, 44 irreducible k-points) to 14 s (5 bands, 1,572 irreducible k-points) on 4 vCPUs (AMD EPYC), summing to 34 s.", "Together these used 5.1 vCPU-hours."]}}